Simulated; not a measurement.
{"formula": "YBiCu2O2S2", "space_group": "P4mm", "property": "second-order optical susceptibility", "method": {"name": "r²SCAN perturbation theory to third order, for the electrons at low frequency with the ions held", "program": "The DFT code, with our own scripts for the figures over directions", "known_error": "In our tests on CdTe, ZnGeP₂, GaAs and ZnO, whose gaps in r²SCAN are under 1.5 eV, the largest entries were 1.2, 1.2, 1.35 and 3.2 times those measured with infrared light (ZnO's by Zu et al., arXiv:2304.14532), and a smaller entry was far rougher."}, "notes": ["The response has local fields but no excitons, and keeps r²SCAN's own gap, which is about 1.2 eV on its k-mesh, though a mesh can miss the band edges.", "d is half of χ⁽²⁾, in Voigt's notation with x, y and z along a, b and c. Symmetry, and Kleinman's at low frequency, gives the entries that aren't listed, and all change sign in the inverted crystal.", "A powder's d is Kurtz and Perry's root mean square over orientations, which ignores phase matching. The largest d is a size, without its sign.", "Miller's ratio is the powder's d over the cube of the mean linear susceptibility.", "Copper's filled 3d levels lie too high in r²SCAN, which often makes the gap far too narrow, so the electrons' response may be several times too large.", "Where a cation has a lone pair, as Pb, Bi and Sn can, r²SCAN can greatly overstate the polar distortion, as it did in PbTiO₃ and Sn₂P₂S₆.", "The tests that give the known error had no compound of Bi.", "The values leave out spin–orbit coupling.", "The remaining notes are on the crystal's structure and ground state.", "r²SCAN binds monovalent Cu in oxides too weakly against divalent Cu and the metal, by about 0.1 eV for each Cu atom in our test against measurement. So it makes Cu₂O unstable against CuO and Cu, though the real one is stable.", "r²SCAN puts Cu's and Ag's filled d levels too high, so such a compound's gap is typically 0.6 to 1.1 eV too narrow, and can close.", "With spin–orbit coupling a gap in r²SCAN is usually too narrow, so it needn't be nearer the real one than the gap without."], "structure": {"cell": {"a": 3.826, "c": 8.506}, "sites": [["Y", "1a", 0, 0, 0], ["Bi", "1b", 0.5, 0.5, 0.285], ["Cu", "2c", 0.5, 0, 0.6555], ["O", "2c", 0.5, 0, 0.1411], ["S", "1a", 0, 0, 0.4923], ["S", "1b", 0.5, 0.5, 0.8301]], "relaxed_in": "r²SCAN", "starting_structure": "a calculated one from the Open Quantum Materials Database"}, "values": {"powder_d_pm_per_V": 42.8, "largest_d_with_pump_and_harmonic_polarised_alike_pm_per_V": 45.9, "light_polarised_for_that_d": "at θ = 60° from z, at any φ", "d_pm_per_V": {"d31": 45.4, "d33": -41.6}, "refractive_indices_for_light_polarised": {"across c": 2.95, "along c": 2.793}, "miller_ratio_pm_per_V": 0.106}, "ground_state": {"method": "r²SCAN", "program": "dft", "energy_above_hull_meV_per_atom": 25, "magnetic_order": "none"}, "run_times": {"this_property": ["r²SCAN DFPT Raman tensors and χ⁽²⁾ with their ground state (8 atoms, 108 k-points, 864-point k-mesh for the density and further k-points of its own for the field's response): 3.5 min on 16 vCPUs (AMD EPYC)."]}}